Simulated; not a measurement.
{"formula": "LuBi(BO3)2", "space_group": "R-3", "property": "point defect", "of": {"defect": "Bi on Lu's site"}, "method": {"name": "r²SCAN supercell at one k-point, searched from several starting structures in PBEsol, corrected for its size, and set against HSE06's band edges", "program": "VASP 6.6.1, with our DFT code for the band edges and the permittivity, and pydefect 0.10.1 for the correction"}, "notes": ["Charges from +2 to −4 were calculated, in a supercell of 60 atoms whose images lie 9.5 Å apart. There, at one mean-value k-point, away from Γ, VASP relaxed 25 defect structures with PBEsol, and then, with r²SCAN, the best at each charge that the defect held. A relaxation stops, often at its first step in the second functional, once it is predicted to gain under 4 meV more in the first or 8 meV in the second, and that gain is counted. One that runs out of steps may have up to 50 meV left. The size correction (after Kumagai and Oba) uses a static permittivity of 17.0 to 19.6 by axis.", "Only the nearest neighbours are listed, so longer bonds may be left out. In such a compound of Bi, HSE06's gap may be too wide as well as too narrow, and the levels' depths err with it. The edges' error also passes into the formation energies of charged states, and of those with a shallow or localised carrier.", "The remaining notes are on the crystal's structure and ground state.", "With spin–orbit coupling a gap in r²SCAN is usually too narrow, so it needn't be nearer the real one than the gap without."], "caution": "Some of these results are doubtful; see the notes after them.", "values": {"host_band_gap_eV": 5.25, "stable_charges": [0, -4], "further_charges_may_be_stable": true, "transition_levels": [{"charges": "0/-4", "above_valence_band_eV": 3.84, "below_conduction_band_eV": 1.41}], "formation_energy_with_fermi_level_at_valence_band_top_eV": {"0": 0.08, "-1": 4.54, "-2": 7.81, "-3": 11.82, "-4": 15.43}, "formation_energy_with_fermi_level_in_mid_gap_eV": 0.08, "growth_for_these_energies": {"favours_the_defect": "most", "chemical_potentials_from_elements_at_0_K_eV": {"Bi": 0.0, "Lu": -6.74}, "in_equilibrium_with": ["the phases into which the crystal would decompose, in its place", "solid Bi₄O₃(BO₃)₂ from the Materials Project", "solid Bi₃B₅O₁₂ from the Materials Project", "solid LuBO₃ (structure by analogy)"]}, "capture_of_a_carrier": {"charge_before": -4, "captures": "hole", "zero_phonon_line_eV": 3.61, "relaxation_energy_eV": 1.52, "mean_phonon_energy_meV": 31, "huang_rhys_factor": null, "classical_barrier_to_nonradiative_capture_eV": 0.72, "emission_peak_if_radiative_eV": 2.09, "emission_width_at_300_K_eV": 0.7}}, "structure": {"cell": {"a": 5.025, "c": 16.617}, "sites": [["Lu", "3a", 0, 0, 0], ["Bi", "3b", 0, 0, 0.5], ["B", "6c", 0, 0, 0.2528], ["O", "18f", 0.0215, 0.2844, 0.7473]], "relaxed_in": "r²SCAN", "starting_structure": "a calculated one, made by putting other elements into a structure from the Materials Project or the Crystallography Open Database and relaxing it with the learned potential PET-OMat"}, "ground_state": {"method": "r²SCAN", "program": "our DFT code", "energy_above_hull_meV_per_atom": 11, "magnetic_order": "none"}, "notes_on_the_results": {"notes": ["Aligned by the mean electrostatic potential, HSE06's valence-band top lies 0.61 eV below r²SCAN's, and its conduction-band bottom 0.27 eV above r²SCAN's, whose gap is 4.37 eV with the supercell's settings. These values leave out spin–orbit coupling, which narrows the ground state's gap by 0.92 eV. Unless it is said below, a deep level stays put while those edges move, so its depth changes by that edge's shift.", "The level (0/−4) takes more than one electron at once (negative U), and there the charge −1 lies 0.62 eV higher, −2 lies 0.06 eV higher and −3 lies 0.23 eV higher.", "At a charge of +2, it has 6 O at 2.13 to 2.16 Å, where Lu had 6 O at 2.22 Å. At a charge of 0, it has 6 O at 2.33 to 2.36 Å, where Lu had 6 O at 2.22 Å. At a charge of −4, it has 2 O at 2.39 Å, where Lu had 6 O at 2.22 Å (of which 4 O are now 2.95 to 3.33 Å away), and lies 1.0 Å off the site, and one O atom has moved 1.8 Å off its site.", "At a charge of −2 it or the atoms near it can rearrange, but the best such structure that was found misses being stable by 0.06 eV where it comes nearest: it has 5 O at 2.30 to 2.80 Å, where Lu had 6 O at 2.22 Å (of which 1 O is now 2.91 Å away), and lies 0.6 Å off the site, and one O atom has moved 1.8 Å off its site.", "These energies put the crystal 11 meV per atom above its competing phases of other formulas, which is within the functional's error, so it is taken as level with them, which narrows the chemical potentials' range or fixes them.", "At a charge of −4 the defect can capture a hole from the valence-band top, which frees 3.61 eV. The atoms then move, by 13.2 amu^½ Å in mass-weighted distance, and give 1.52 eV to phonons, so the emission peaks at 2.09 eV. Of that relaxation, 0.19 eV is the correction for the cell's size, mostly for the ions' polarisation beyond it. The motion and its forces are only those within the cell. By the forces that set off that motion, the phonons' mean energy is 31 meV, and so the Huang–Rhys factor is 50. That makes the band 0.51 eV wide at half its height in the cold, and 0.70 eV at 300 K. The two states' parabolas cross 0.72 eV up, which is the classical barrier to capture without light. Any error in HSE06's gap passes into these energies. This capture is at the level (−3/−4), 3.61 eV above the valence-band top and 1.64 eV below the conduction-band bottom. That isn't among the levels above, since the state at a charge of −3 misses being stable by 0.23 eV where it comes nearest. In that state, with one unpaired electron and 67% of the atoms' spin on one Bi, it has 5 O at 2.39 to 2.89 Å, where Lu had 6 O at 2.22 Å (of which 1 O is now 3.20 Å away), and lies 0.9 Å off the site, and one O atom has moved 1.8 Å off its site. Stiff modes rule the phonons' mean energy, and far softer ones the atoms' motion, so that Huang–Rhys factor can't be trusted. The hole is taken from its band's edge, though by this method it first traps itself in this crystal, by 0.60 eV, which would lower the zero-phonon line by as much. In our tests in GaN, this method's emission peaks were 0.15 to 0.9 eV too low.", "At a charge of −4 at least one starting structure didn't settle, or rearranged the whole cell, and is left out.", "At a charge of +2, but for the move of the valence-band top to HSE06's, holes are bound hardly more deeply than in the perfect crystal, if at all, and may lie on the host. So that charge isn't counted. Whether a charge more positive than 0 is stable isn't known, since that turns on an energy that this method can't give.", "These numbers aren't settled, and are only for information. With the Fermi level at the valence-band top, the formation energy came out at −1.63 eV at a charge of +2 and −0.76 eV at +1. Counted from the valence-band top, the runs put the level (+2/0) at 0.86 eV.", "O₂ is taken as no richer than at 1000 K and 1 bar, and all else is at 0 K. With the Fermi level less than 1.39 eV below the conduction-band bottom its energy is below zero, so it would form until it had pushed the Fermi level back.", "The remaining notes are on the crystal's structure and ground state.", "Without spin–orbit coupling, a wide gap in r²SCAN of an oxide of Bi is typically within about 10% of the measured edge of absorption."], "on_the_method": {"known_error": "This sort of defect wasn't checked systematically, but donors' levels deeper than 0.1 eV were 0.4 eV from measured ones on average, and anion vacancies' 0.6 eV; formation energies were 0.5 eV off for Schottky and Frenkel pairs, nearly all in halides, and a like calculation of neutral oxygen vacancies was 0.8 eV off."}}, "run_times": {"this_property": ["Our DFT code, r²SCAN single point (10 atoms, 81 k-points): 4 s on 4 vCPUs (Intel Xeon).", "Our DFT code, HSE06 single point with band energies (10 atoms, 50 k-points, bands at 2 k-points): 34 s on 16 vCPUs (Intel Xeon).", "Our DFT code, r²SCAN single point with band energies (10 atoms, 196 k-points, bands at 4 k-points): 22 s on 4 vCPUs (Intel Xeon).", "Our DFT code, r²SCAN DFPT Γ-point phonons, permittivity and Born charges with their ground state (10 atoms, 81 k-points, further k-points of its own for the field's response): 17 s on 16 vCPUs (Intel Xeon).", "pydefect, finite-size charge corrections, 29 runs: 2 to 3 s each on 4 vCPUs, summing to 67 s.", "Its runs, timed or not, include those on the perfect crystal, and any on an element, but not those behind its hull of competing phases."]}}